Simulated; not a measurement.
{"formula": "PdTeSe", "space_group": "P2_1/m", "property": "orbital make-up of the electronic states", "method": {"name": "r²SCAN, with Löwdin's projections of the states", "program": "our DFT code", "known_error": "In our tests on 61 crystals, our DFT code and VASP agreed within 0.05 eV on a centre and 1 point on a share nine times in ten, but another choice of orbitals often changes a share by 10 to 60% of itself, and typically moves a centre by 0.1 eV, or by 0.3 for an early metal's d and 0.7 for a metal's p."}, "notes": ["Our DFT code projects the states on free atoms' orbitals, made orthogonal by Löwdin's method, and our own script averages over energy, so counts and shares are approximate.", "A shell's centre is the mean energy of the middle 80% of its filled states, over all its element's atoms, and its marks are the means around their 10% and 90% points. Its count includes its share of the bonds, so a formally empty shell has one too.", "Energies are from the Fermi level, and states are counted down to −12 eV, or −17 for Te 5s, Te 5p and Se 4p. A shell may have gaps between its marks, so its centre is a mean and needn't be a level. Weight in a distant band can pull a mark far out, and the centre too.", "Densities of states are of both spins, and are converged to about 5%, except beside narrow peaks and in dips. Those at the Fermi level are averaged over about 0.1 eV, so beside a steep edge they take in its tail.", "The rest of the states lies in shells that aren't named, such as most elements' outer s, or in no orbital, as between the atoms. Most metals' empty p shells aren't projected on, so their neighbours' counts and shares take in part of that weight.", "These states are calculated without spin–orbit coupling, which would split Se 4p and Te 5p."], "caution": "The crystal's structure or ground state is in some doubt; see the notes after the results.", "values": {"filled_shells": {"Pd 4d": {"electrons_per_atom": 9.0, "centre_eV": -3.79, "lower_mark_eV": -5.4, "upper_mark_eV": -2.1}, "Te 5s": {"electrons_per_atom": 1.9, "centre_eV": -11.77, "lower_mark_eV": -13.0, "upper_mark_eV": -6.7}, "Te 5p": {"electrons_per_atom": 4.0, "centre_eV": -3.64, "lower_mark_eV": -6.0, "upper_mark_eV": -1.0}, "Se 4p": {"electrons_per_atom": 4.4, "centre_eV": -3.32, "lower_mark_eV": -5.7, "upper_mark_eV": -0.9}}, "states_at_the_fermi_level_per_eV_per_atom": 0.4, "mean_states_per_eV_per_atom_in_ranges_from_the_fermi_level": {"−1.5 to 0 eV": 0.46, "−0.3 to 0 eV": 0.33, "0 to 0.3 eV": 0.5, "0 to 1.5 eV": 0.58}, "shares_at_the_fermi_level_percent": {"Se 4p": 36, "Te 5p": 30, "Pd 4d": 26, "Te 5s": 3, "the rest": 5}, "states_at_the_fermi_level_per_eV_per_atom_of_its_element": {"Pd 4d": 0.32, "Te 5s": 0.037, "Te 5p": 0.37, "Se 4p": 0.43}}, "structure": {"cell": {"a": 5.112, "b": 3.911, "c": 6.841, "beta": 93.89}, "sites": [["Pd", "2e", 0.0032, 0.25, 0.2407], ["Te", "2e", 0.2666, 0.25, 0.6045], ["Se", "2e", 0.7427, 0.25, 0.8988]], "relaxed_in": "r²SCAN", "starting_structure": "a calculated one from the Alexandria database"}, "ground_state": {"method": "r²SCAN", "program": "our DFT code", "energy_above_hull_meV_per_atom": 15, "magnetic_order": "none"}, "notes_on_the_results": {"notes": ["Within 1.5 eV of the Fermi level the density of states, per eV and atom and averaged over about 0.1 eV, is highest (0.72) at the lower end of that range. Within 1.5 eV of the Fermi level it is lowest (0.31) at −0.45 eV.", "The remaining notes are on the crystal's structure and ground state.", "Another structure of this formula, one from the Materials Project in space group P3m1, lies 8 meV per atom below the crystal."]}, "run_times": {"this_property": ["Our DFT code, r²SCAN single point with density of states (6 atoms, 315 k-points, 2,210-point k-mesh for the density of states): 23 s on 16 vCPUs (AMD EPYC)."]}}